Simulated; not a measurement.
{"formula": "RhGeRuO6", "space_group": "P4_2nm", "property": "orbital make-up of the electronic states", "method": {"name": "r²SCAN, with Löwdin's projections of the states", "program": "our DFT code", "known_error": "In our tests on 61 crystals, our DFT code and VASP agreed within 0.05 eV on a centre and 1 point on a share nine times in ten, but another choice of orbitals often changes a share by 10 to 60% of itself, and typically moves a centre by 0.1 eV, or by 0.3 for an early metal's d and 0.7 for a metal's p."}, "notes": ["Our DFT code projects the states on free atoms' orbitals, made orthogonal by Löwdin's method, and our own script averages over energy, so counts and shares are approximate.", "A shell's centre is the mean energy of the middle 80% of its filled states, over all its element's atoms, and its marks are the means around their 10% and 90% points. Its count includes its share of the bonds, so a formally empty shell has one too.", "What a shell has below the lowest energy that is counted, as in the 2s bands of N, O and F, is left out, so its count can be short.", "Energies are from the Fermi level, and states are counted down to −12 eV, or −17 for Ge 4s. A shell may have gaps between its marks, so its centre is a mean and needn't be a level. Weight in a distant band can pull a mark far out, and the centre too.", "Densities of states are of both spins, and are converged to about 5%, except beside narrow peaks and in dips. Those at the Fermi level are averaged over about 0.1 eV, so beside a steep edge they take in its tail.", "The rest of the states lies in shells that aren't named, such as most elements' outer s, or in no orbital, as between the atoms. Most metals' empty p shells aren't projected on, so their neighbours' counts and shares take in part of that weight.", "The remaining notes are on the crystal's structure and ground state.", "Without a U, r²SCAN can turn an insulating oxide or halide with moments into a metal.", "r²SCAN can give a metal moments that are too large, or that the real one lacks, and can choose the wrong order."], "caution": "The crystal's structure or ground state is in some doubt; see the notes after the results.", "values": {"filled_shells": {"Rh 4d": {"electrons_per_atom": 7.0, "centre_eV": -3.19, "lower_mark_eV": -7.1, "upper_mark_eV": -0.7}, "Ge 4s": {"electrons_per_atom": 0.6, "centre_eV": -8.84, "lower_mark_eV": -9.9, "upper_mark_eV": -3.1}, "Ge 4p": {"electrons_per_atom": 0.9, "centre_eV": -6.34, "lower_mark_eV": -8.0, "upper_mark_eV": -2.7}, "Ru 4d": {"electrons_per_atom": 5.8, "centre_eV": -3.52, "lower_mark_eV": -7.4, "upper_mark_eV": -0.5}, "O 2p": {"electrons_per_atom": 4.9, "centre_eV": -4.51, "lower_mark_eV": -7.6, "upper_mark_eV": -1.6}}, "states_at_the_fermi_level_per_eV_per_atom": 0.18, "mean_states_per_eV_per_atom_in_ranges_from_the_fermi_level": {"−1.5 to 0 eV": 0.59, "−0.3 to 0 eV": 0.33, "0 to 0.3 eV": 0.23, "0 to 1.5 eV": 0.22}, "shares_at_the_fermi_level_percent": {"O 2p": 44, "Rh 4d": 32, "Ru 4d": 20, "Ge 4p": 1, "the rest": 2}, "states_at_the_fermi_level_per_eV_per_atom_of_its_element": {"Rh 4d": 0.53, "Ge 4s": 0.002, "Ge 4p": 0.011, "Ru 4d": 0.33, "O 2p": 0.12}}, "structure": {"cell": {"a": 4.465, "c": 9.11}, "sites": [["Rh", "2a", 0, 0, 0], ["Ge", "2a", 0, 0, 0.3324], ["Ru", "2a", 0, 0, 0.6634], ["O", "4c", 0.1899, 0.1899, 0.495], ["O", "4c", 0.1938, 0.1938, 0.1719], ["O", "4c", 0.2003, 0.2003, 0.8313]], "relaxed_in": "r²SCAN", "starting_structure": "a calculated one from the Alexandria database"}, "ground_state": {"method": "r²SCAN", "program": "our DFT code", "energy_above_hull_meV_per_atom": 47, "magnetic_order": "ferromagnetic"}, "notes_on_the_results": {"notes": ["Within 1.5 eV of the Fermi level the density of states, per eV and atom and averaged over about 0.1 eV, is highest (0.84) at −0.80 eV. It stays above half of that from −1.68 to −0.28 eV, which reaches beyond those 1.5 eV. Unaveraged, it is under 0.002, as in a gap or a very light band, from about +1.29 to +1.69 eV.", "The remaining notes are on the crystal's structure and ground state.", "The ground state leaves out spin–orbit coupling, which is strong on Ru, and can change or remove the moments, and with them the order and any gap."]}, "run_times": {"this_property": ["Our DFT code, r²SCAN single point with density of states (18 atoms, 256 k-points, 1,800-point k-mesh for the density of states, spin-polarised): 84 s on 16 vCPUs (AMD EPYC)."]}}